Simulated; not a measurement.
{"formula": "Pd4InSi", "space_group": "Pnma", "property": "plasma frequency and Fermi velocity", "method": {"name": "r²SCAN", "program": "The DFT code and BoltzTraP2 26.3.1", "known_error": "In our tests on 28 metals, its plasma frequencies missed the measured ones by 13% in the median and were mostly too high, most of all in the magnets Fe and FeSn, at 1.7 and 2.6 times the measured."}, "notes": ["BoltzTraP2 interpolated the bands from 4732 irreducible k-points. The sums over the Fermi surface are at 300 K, without spin–orbit coupling. The plasma frequency is Drude's, unscreened. All electrons are taken to have one mean free path λ, which isn't calculated. Correlations that make electrons heavier are left out."], "values": {"plasma_frequency_eV": 4.77, "rms_fermi_velocity_1e5_m_per_s": 6.64, "resistivity_times_mean_free_path_1e-16_ohm_m2": 15.0, "lowest_plasma_frequency_eV": 4.41, "highest_plasma_frequency_eV": 5.41, "resistivity_times_mean_free_path_along_best_axis_1e-16_ohm_m2": 11.6, "resistivity_times_mean_free_path_along_worst_axis_1e-16_ohm_m2": 18.1}, "structure": {"cell": {"a": 6.852, "b": 3.461, "c": 15.864}, "sites": [["Pd", "4c", 0.002, 0.25, 0.065], ["Pd", "4c", 0.0614, 0.25, 0.7969], ["Pd", "4c", 0.1261, 0.25, 0.355], ["Pd", "4c", 0.1351, 0.25, 0.5448], ["In", "4c", 0.2536, 0.25, 0.1907], ["Si", "4c", 0.2483, 0.25, 0.9448]], "relaxed_in": "r²SCAN", "starting_structure": "a calculated one from the Alexandria database"}, "ground_state": {"method": "r²SCAN", "program": "dft", "energy_above_hull_meV_per_atom": 13, "magnetic_order": "none"}, "notes_on_the_results": {"notes": ["The plasma frequency is 5.41 eV along b, 4.43 along a and 4.41 along c, with a root mean square of 4.77. On their own k-mesh, these sums have 0.31 states per eV and atom at the Fermi level.", "The resistivity times λ is 11.6 × 10⁻¹⁶ Ω m² along b, 17.1 along a and 18.1 along c, with a harmonic mean of 15.0."]}, "run_times": {"this_property": ["r²SCAN single point with band energies, 24 runs (24 atoms, 140 k-points): from 30 s (bands at 51 k-points) to 3.7 min (bands at 280 k-points) on 16 vCPUs (Intel Xeon), summing to 42 min.", "BoltzTraP2, band interpolation and Boltzmann transport, 5 runs (24 atoms): from 6 s (9 bands, 51 irreducible k-points) to 19 s (9 bands, 1,710 irreducible k-points) on 4 vCPUs (AMD EPYC), summing to 45 s.", "BoltzTraP2, band interpolation and Boltzmann transport (24 atoms, 9 bands, 4,732 irreducible k-points): 70 s on 32 vCPUs (AMD EPYC).", "Together these used 12 vCPU-hours."]}}